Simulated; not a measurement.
{"formula": "C16H14MnN8", "space_group": "P2_1/c", "property": "effective masses", "method": {"name": "r²SCAN+rVV10 without spin–orbit coupling or phonons, as the bare bands' conductivity masses, averaged over each edge's carriers at 300 K", "program": "The DFT code and BoltzTraP2 26.3.1"}, "notes": ["A carrier's mass is the harmonic mean over directions.", "The distance to the next band is the least at one k-point, among the states within 0.1 eV of the edge.", "The moments are held in their order, which a real crystal may have lost at 300 K. Another order, even of nearly the same energy, can halve or double a heavy mass.", "Values are capped at 50 mₑ. A heavier mass is only rough, and the interpolation's noise can make it far too light.", "The remaining notes are on the crystal's structure and ground state.", "Without a U, the gap in r²SCAN+rVV10 of a compound with moments on an open d shell can be several times too narrow.", "r²SCAN+rVV10 can choose the wrong magnetic order, or give one to a crystal that really has none."], "caution": "Some of these results are doubtful; see the notes after them.", "values": {"electron_mass_mₑ": 6.4, "electron_masses_by_direction_mₑ": {"along b": 3.2, "along a": 6.8, "normal to the ab plane": "over 50"}, "electron_density_of_states_mass_mₑ": 4.4, "effective_density_of_conduction_states_at_300_K_per_cm3": 2.3e+20, "distance_to_the_next_conduction_band_of_its_spin_eV": 0.0, "hole_mass_mₑ": "over 50", "hole_masses_by_direction_mₑ": {"along a": "over 50", "along b": "over 50", "normal to the ab plane": "over 50"}, "hole_density_of_states_mass_mₑ": 18, "effective_density_of_valence_states_at_300_K_per_cm3": 1.9e+21, "distance_to_the_next_valence_band_of_its_spin_eV": 0.0}, "structure": {"cell": {"a": 8.342, "b": 13.992, "c": 7.32, "beta": 103.71}, "sites": [["Mn", "2a", 0, 0, 0], ["C", "4e", 0.0877, 0.2185, -0.019], ["C", "4e", 0.1674, 0.5755, 0.9361], ["C", "4e", 0.2075, 0.595, 0.2521], ["C", "4e", 0.1743, 0.1968, 0.521], ["C", "4e", 0.3128, 0.1307, 0.1303], ["C", "4e", 0.3382, 0.1986, 0.6235], ["C", "4e", 0.4074, 0.2123, 0.1775], ["C", "4e", 0.435, 0.1086, 0.6739], ["N", "4e", 0.1166, 0.5406, 0.7887], ["N", "4e", 0.1949, 0.5785, 0.405], ["N", "4e", 0.1547, 0.1329, 0.0352], ["N", "4e", 0.2313, 0.6197, 0.0907], ["H", "4e", -0.0406, 0.218, 0.9043], ["H", "4e", 0.1153, 0.1296, 0.4715], ["H", "4e", 0.3637, 0.0602, 0.1705], ["H", "4e", 0.3789, 0.0642, 0.7651], ["H", "4e", 0.5654, 0.5668, 0.9525], ["H", "4e", 0.4377, 0.623, 0.7522], ["H", "4e", 0.4665, 0.7065, 0.2411]], "relaxed_in": "r²SCAN+rVV10", "starting_structure": "a measured one from the Crystallography Open Database"}, "ground_state": {"method": "r²SCAN+rVV10", "program": "dft", "energy_above_hull_meV_per_atom": 220, "magnetic_order": "antiferromagnetic"}, "notes_on_the_results": {"notes": ["Electrons: 3.24 mₑ along b, 6.77 along a and 98 normal to the ab plane, with a harmonic mean of 6.42. Their density-of-states mass, with all bands and valleys, is 4.37 mₑ. At the edge's own wavevector, the next band of its spin lies 0.10 eV higher. Among the states within 0.1 eV of the edge, that vertical distance falls to zero.", "Holes: 630 mₑ along a, 1500 along b and 7100 normal to the ab plane, with a harmonic mean of 1300. Their density-of-states mass, with all bands and valleys, is 17.6 mₑ. At the edge's own wavevector, the next band of its spin lies 0.01 eV lower. Among the states within 0.1 eV of the edge, that vertical distance falls to zero.", "The gap of these bands, 2.23 eV, is well under HSE06's, 3.91, so their edges may be other states than the real ones, or have other shapes.", "The magnetic cell is twice as large as the crystal's primitive cell. That folds the bands, so the next band can be the same one, brought from another wavevector.", "The remaining notes are on the crystal's structure and ground state.", "The crystal's relaxation moved far from the starting structure.", "Its volume ends 8% smaller and its cell's a ends 12% shorter than in the measured structure from which it began. The calculation leaves out thermal and zero-point expansion.", "The spins lie 7.3 Å or more apart and hardly couple, so they would be paramagnetic at all but the lowest temperatures."], "on_the_method": {"known_error": "We have no test on magnets or on bands as narrow as its electrons' and holes', whose masses depend strongly on the functional, and whose real carriers often hop as small polarons."}}, "run_times": {"this_property": ["r²SCAN+rVV10 single point with band energies, 5 runs (156 atoms, 24 k-points, spin-polarised): from 3.2 min (bands at 16 k-points) to 32 min (bands at 320 k-points) on 16 vCPUs (AMD EPYC), summing to 77 min.", "BoltzTraP2, band interpolation and Boltzmann transport (156 atoms, 24 bands, 165 irreducible k-points): 5 s on 4 vCPUs (AMD EPYC).", "Together these used 21 vCPU-hours."]}}